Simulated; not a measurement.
{"formula": "RhPS", "space_group": "P2_13", "property": "band gap", "method": {"name": "HSE06, without phonons or spin–orbit coupling, but for the values that name the coupling", "program": "dft"}, "notes": ["HSE06's band edges were sought on its k-mesh, at points where the ground state's bands lie at or near their edges, and where its own levels pointed to a narrower gap. So a place that symmetry doesn't fix is usually taken from those bands, and is only rough.", "Coordinates of k are in the reciprocal axes of the conventional cell."], "values": {"band_gap_eV": 2.23, "gap_type": "indirect", "valence_top_at": "near k = (0.43, 0, 0.41)", "conduction_bottom_at": "near k = (0.33, 0.12, 0.02)", "least_direct_gap_eV": 2.46, "least_direct_gap_at": "near k = (0.42, 0, 0.34)", "band_gap_with_spin_orbit_eV": 2.21}, "structure": {"cell": {"a": 5.664}, "sites": [["Rh", "4a", 0.0065, 0.0065, 0.0065], ["P", "4a", 0.6097, 0.6097, 0.6097], ["S", "4a", 0.39, 0.39, 0.39]], "relaxed_in": "r²SCAN", "starting_structure": "a calculated one from the Materials Project"}, "ground_state": {"method": "r²SCAN", "program": "dft", "energy_above_hull_meV_per_atom": 17, "band_gap_eV": 1.68, "magnetic_order": "none"}, "notes_on_the_results": {"notes": ["The gap with spin–orbit coupling is HSE06's, less the 0.02 eV that the coupling takes from the gap in r²SCAN on this structure.", "The remaining notes are on the crystal's structure and ground state.", "The crystal lies 17 meV per atom above another structure of this formula, one from Alexandria in space group Pca2_1."], "on_the_method": {"known_error": "In our tests on 13 compounds of Ru, Rh or Os without moments, to which it gave under 2.3 eV, HSE06's gap was always wider than the measured one, by 0.35 eV on average."}}, "run_times": {"this_property": ["HSE06 single point with band energies, 2 runs (12 atoms, 54 k-points): 20 s (bands at 6 k-points) and 22 s (bands at 1 k-point) on 16 vCPUs (AMD EPYC).", "r²SCAN+SOC single point with band energies (12 atoms, 54 k-points, with a search for the band edges over many further k-points): 33 s on 16 vCPUs (AMD EPYC).", "Together these used 20 vCPU-minutes.", "Of these, the runs added for a study of the band edges with spin–orbit coupling (methods run: r²SCAN+SOC) used 8.8 vCPU-minutes.", "A calculation may also rest on runs that weren't added for it."]}}